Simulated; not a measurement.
{"material": "GaN with Er on 4.17% of the cation sites, stress-free", "series": ["GaN with 2 X on cation sites, in a cell of 48 formula units, stress-free: the element X changes", "GaN with n Er on cation sites, in a cell of 48 formula units, stress-free: the number n changes"], "method": "Plane-wave PAW DFT in our DFT code, with static nuclei, in a neutral periodic cell of 48 formula units, Ga46Er2N48. Structures were searched with the learned potential PET-MAD, which also proposed the steps, and relaxed on r²SCAN+rVV10's forces at the k-point (¼, ¼, ¼). Values in r²SCAN, PBEsol and LDA are each relaxed again in that functional, on its own lattice, and HSE06's are single points on the r²SCAN+rVV10 structures. Energies, gaps and charges are taken on four k-points that include Γ, after a search for lower electronic states, which also tries spin in the main method, and in the others if the gap is narrow. A gap is between the last filled and the first empty level there, a defect's included. The smooth cutoff is centred at 570 eV, or 510 eV in HSE06. The cell's size and c/a are free, and it keeps its hexagonal or cubic shape. The cations are in one fixed quasi-random arrangement. The 4f shell of Er is held in the core. Coordinations are Hoppe's effective ones, with their weighted bond lengths. The layered structure is the wurtzite's own cell, relaxed with each column's mean buckling held at zero, so it needn't be a minimum. Rock salt and zinc blende have a quasi-random arrangement of their own. Two cells' levels are lined up by the mean electrostatic potential at their N atoms. There is no vibrational, surface or interface energy.", "known_errors": ["The checks against measurements give mean differences, for r²SCAN+rVV10 unless another method is named. Our marks were set beforehand. A value's is in brackets, and changes between compositions or stresses have to be within 50% of their size, with 80% going the right way.", "The lattice constant a, against AlScN and GaScN films: 0.8% off on 13 values (mark 1%); the changes are 31% off; 9 of 9 go the right way. This met our marks.", "The ratio c/a, against AlScN, AlBN, GaScN and ZnMgO films: 0.9% off on 20 values (mark 1.5%); the changes are 33% off; 12 of 12 go the right way. This met our marks.", "The HSE06 gap, against AlScN, AlBN, AlYN and ZnMgO films: 12% off on 13 values (mark 10%); the changes are 39% off; 7 of 8 go the right way. This missed our marks.", "The dopant's share past which rock salt is lower than wurtzite, against where it first appears in films: 33% off on 4 values (mark 25%). This missed our marks. It's 49% against 35 to 40% in AlScN, 37% against 58% in ZnMgO, and 19% against 30% in AlCrN.", "Other dopants weren't checked, nor the effects of vacancies or strain.", "VASP's r²SCAN+rVV10 differs by 1% on 7 energies (of 339 meV per formula unit on average).", "In undoped crystals, on 33 energies (of 350 meV per formula unit on average), the differences from the RPA are 3% for r²SCAN+rVV10, 5% for r²SCAN, 9% for PBEsol, 6% for LDA and 4% for HSE06.", "A doped cell's stress-free phases are searched twice, the second time harder. So a lower form may remain.", "Another quasi-random arrangement of the dopants changed 36 energies between phases by 5% on average, and 27 meV per formula unit at most."], "energy_over_the_wurtzite_phase_meV_per_formula_unit": {"layered hexagonal (held flat)": {"r²SCAN+rVV10": 455.2, "r²SCAN": 461.3, "PBEsol": 432.2, "LDA": 448.9, "HSE06": 456.5, "methods_agree_on_the_sign": "yes"}, "rock salt": {"r²SCAN+rVV10": 820.9, "r²SCAN": 876.6, "PBEsol": 786.0, "LDA": 803.3, "HSE06": 886.5, "methods_agree_on_the_sign": "yes"}, "zinc blende": {"r²SCAN+rVV10": 19.6, "r²SCAN": 19.9, "PBEsol": 17.1, "LDA": 16.3, "HSE06": 24.9, "methods_agree_on_the_sign": "yes"}}, "lowest_of_these": {"r²SCAN+rVV10": "wurtzite", "r²SCAN": "wurtzite", "PBEsol": "wurtzite", "LDA": "wurtzite", "HSE06": "wurtzite"}, "changes": {"from": "GaN, stress-free", "the layered hexagonal (held flat) phase's energy over the wurtzite phase's, in meV per formula unit": {"r²SCAN+rVV10": -35.0, "r²SCAN": -34.1, "PBEsol": -35.9, "LDA": -38.1, "HSE06": -33.2, "methods_agree_on_the_sign": "yes"}, "the rock salt phase's energy over the wurtzite phase's, in meV per formula unit": {"r²SCAN+rVV10": -70.4, "r²SCAN": -70.5, "PBEsol": -74.5, "LDA": -77.3, "HSE06": -68.6, "methods_agree_on_the_sign": "yes"}, "the zinc blende phase's energy over the wurtzite phase's, in meV per formula unit": {"r²SCAN+rVV10": 5.9, "r²SCAN": 5.9, "PBEsol": 5.5, "LDA": 5.5, "HSE06": 6.0, "methods_agree_on_the_sign": "yes"}, "the wurtzite phase's gap, in eV": {"r²SCAN+rVV10": 0.02, "r²SCAN": 0.02, "PBEsol": 0.03, "LDA": 0.02, "HSE06": 0.01, "methods_agree_on_the_sign": "too close to tell"}, "the wurtzite phase's last filled and first empty levels, in eV": {"HSE06": [-0.14, -0.13]}}, "phases": {"wurtzite": {"search": "PET-MAD relaxed 51 starts, of which 51 kept this phase, and r²SCAN+rVV10 refined 2.", "r²SCAN+rVV10": {"a_A": 3.201, "c_A": 5.197, "c_over_a": 1.624, "mean_u": 0.3775, "least_and_most_buckling_of_a_column_A": [0.51, 0.67], "volume_per_cation_site_A3": 23.05, "by_element": {"Ga": {"coordination": 4.0, "bond_A": 1.948, "bader_charge_e": 1.66}, "Er": {"coordination": 4.0, "bond_A": 2.174, "bader_charge_e": 1.93}, "N": {"coordination": 3.9, "bond_A": 1.952, "bader_charge_e": -1.67}}}, "r²SCAN": {"a_A": 3.208, "c_A": 5.208}, "PBEsol": {"a_A": 3.206, "c_A": 5.207}, "LDA": {"a_A": 3.176, "c_A": 5.162}, "gap_eV": {"r²SCAN+rVV10": 2.39, "r²SCAN": 2.38, "PBEsol": 1.92, "LDA": 2.15, "HSE06": 3.27}}, "layered hexagonal (held flat)": {"r²SCAN+rVV10": {"a_A": 3.331, "c_A": 4.701, "c_over_a": 1.411, "mean_u": 0.5, "least_and_most_buckling_of_a_column_A": [0.0, 0.0], "volume_per_cation_site_A3": 22.59, "by_element": {"Ga": {"coordination": 3.5, "bond_A": 1.944, "bader_charge_e": 1.7}, "Er": {"coordination": 4.5, "bond_A": 2.198, "bader_charge_e": 1.93}, "N": {"coordination": 3.5, "bond_A": 1.949, "bader_charge_e": -1.71}}}, "r²SCAN": {"a_A": 3.331, "c_A": 4.747}, "PBEsol": {"a_A": 3.337, "c_A": 4.713}, "LDA": {"a_A": 3.308, "c_A": 4.663}, "gap_eV": {"r²SCAN+rVV10": 1.83, "r²SCAN": 1.8, "PBEsol": 1.35, "LDA": 1.62, "HSE06": 2.65}, "last_filled_and_first_empty_levels'_shifts_from_the_wurtzite_phase_eV": {"HSE06": [0.58, -0.04]}}, "rock salt": {"search": "PET-MAD relaxed 51 starts, of which 51 kept this phase, and r²SCAN+rVV10 refined 2.", "r²SCAN+rVV10": {"a_A": 4.244, "volume_per_cation_site_A3": 19.11, "by_element": {"Ga": {"coordination": 5.9, "bond_A": 2.112, "bader_charge_e": 1.75}, "Er": {"coordination": 6.0, "bond_A": 2.266, "bader_charge_e": 1.98}, "N": {"coordination": 5.9, "bond_A": 2.116, "bader_charge_e": -1.75}}}, "r²SCAN": {"a_A": 4.253}, "PBEsol": {"a_A": 4.253}, "LDA": {"a_A": 4.215}, "gap_eV": {"r²SCAN+rVV10": 1.04, "r²SCAN": 1.01, "PBEsol": 0.44, "LDA": 0.47, "HSE06": 1.79}, "last_filled_and_first_empty_levels'_shifts_from_the_wurtzite_phase_eV": {"HSE06": [0.27, -1.21]}}, "zinc blende": {"search": "PET-MAD relaxed 51 starts, of which 51 kept this phase, and r²SCAN+rVV10 refined 2.", "r²SCAN+rVV10": {"a_A": 4.518, "volume_per_cation_site_A3": 23.06, "by_element": {"Ga": {"coordination": 4.0, "bond_A": 1.948, "bader_charge_e": 1.65}, "Er": {"coordination": 4.0, "bond_A": 2.171, "bader_charge_e": 1.91}, "N": {"coordination": 3.9, "bond_A": 1.952, "bader_charge_e": -1.66}}}, "r²SCAN": {"a_A": 4.528}, "PBEsol": {"a_A": 4.526}, "LDA": {"a_A": 4.485}, "gap_eV": {"r²SCAN+rVV10": 2.22, "r²SCAN": 2.21, "PBEsol": 1.76, "LDA": 1.99, "HSE06": 3.08}, "last_filled_and_first_empty_levels'_shifts_from_the_wurtzite_phase_eV": {"HSE06": [0.01, -0.18]}}}, "r²SCAN+rVV10_structure_of_the_wurtzite_phase": {"cell_A": [[9.602, 0.0, 0.0], [0.0, 11.087, 0.0], [0.0, 0.0, 10.394]], "fractional_positions": {"Ga": "0.9998 0.0013 0.9999; 0.1653 0.2518 0.9996; 0.0023 0.1674 0.2505; 0.1658 0.4188 0.2500; 0.9974 0.9991 0.5001; 0.1651 0.2564 0.5001; 0.0006 0.1667 0.7493; 0.1665 0.4175 0.7500; 0.9995 0.4999 0.0000; 0.1664 0.7480 0.0003; 0.0023 0.6671 0.2501; 0.1618 0.9137 0.2459; 0.9974 0.4994 0.5001; 0.1624 0.7458 0.4996; 0.0006 0.6658 0.7502; 0.1655 0.9155 0.7549; 0.3325 0.0008 0.0022; 0.5006 0.2501 0.0000; 0.3308 0.1726 0.2467; 0.4992 0.4120 0.2497; 0.5016 0.2553 0.4997; 0.3328 0.1683 0.7545; 0.4987 0.4161 0.7503; 0.3333 0.4999 0.0002; 0.4955 0.7510 0.9959; 0.3296 0.6675 0.2502; 0.5003 0.9182 0.2453; 0.3336 0.5006 0.4992; 0.5031 0.7463 0.5053; 0.3320 0.6659 0.7494; 0.5009 0.9175 0.7549; 0.6680 0.0010 0.0000; 0.8341 0.2488 0.0000; 0.6666 0.1661 0.2497; 0.8347 0.4107 0.2495; 0.6702 0.9986 0.4992; 0.8336 0.2481 0.4999; 0.6665 0.1667 0.7494; 0.8348 0.4148 0.7507; 0.6671 0.4948 0.9965; 0.8379 0.7529 0.9967; 0.8377 0.9213 0.2499; 0.6694 0.4974 0.5060; 0.8349 0.7510 0.5051; 0.6675 0.6661 0.7522; 0.8337 0.9182 0.7501", "Er": "0.3336 0.0007 0.4942; 0.6667 0.6665 0.2468", "N": "0.0016 0.0040 0.1869; 0.1644 0.2539 0.1869; 0.0017 0.1665 0.4393; 0.1645 0.4212 0.4381; 0.0012 0.0000 0.6887; 0.1669 0.2509 0.6888; 0.0006 0.1669 0.9372; 0.1664 0.4177 0.9382; 0.9981 0.5002 0.1886; 0.1660 0.7476 0.1872; 0.9963 0.6639 0.4388; 0.1486 0.9061 0.4312; 0.9995 0.4996 0.6882; 0.1662 0.7500 0.6883; 0.0008 0.6654 0.9371; 0.1658 0.9155 0.9429; 0.3302 0.0031 0.1943; 0.5001 0.2474 0.1871; 0.3328 0.1877 0.4318; 0.5026 0.4206 0.4386; 0.3327 0.0003 0.7047; 0.4995 0.2497 0.6885; 0.3324 0.1680 0.9422; 0.4980 0.4158 0.9374; 0.3343 0.5000 0.1892; 0.4810 0.7581 0.1796; 0.3337 0.6674 0.4395; 0.5189 0.9051 0.4307; 0.3333 0.4997 0.6874; 0.4996 0.7506 0.6936; 0.3314 0.6652 0.9363; 0.5006 0.9186 0.9416; 0.6685 0.0004 0.1874; 0.8352 0.2457 0.1884; 0.6655 0.1662 0.4386; 0.8331 0.4138 0.4386; 0.6662 0.0001 0.6881; 0.8336 0.2488 0.6879; 0.6668 0.1672 0.9378; 0.8354 0.4146 0.9377; 0.6673 0.4805 0.1814; 0.8513 0.7608 0.1817; 0.6702 0.6633 0.4573; 0.8340 0.9165 0.4387; 0.6673 0.4980 0.6938; 0.8345 0.7510 0.6930; 0.6672 0.6662 0.9438; 0.8337 0.9190 0.9369"}}, "run_times": ["one phase's search with PET-MAD, and its r²SCAN+rVV10 relaxations in our DFT code, 3 runs (96 atoms): 135 to 184 s each on 4 vCPUs (AMD EPYC).", "one phase's search with PET-MAD, and its r²SCAN+rVV10 relaxations in our DFT code, 3 runs (96 atoms): 137 to 168 s each on 8 vCPUs (AMD EPYC).", "one route's r²SCAN+rVV10 relaxations and elastic bands in our DFT code, with starts and steps from PET-MAD (96 atoms): 917 s on 4 vCPUs (AMD EPYC).", "r²SCAN+rVV10 single points in our DFT code, with a search for lower electronic states and Bader charges (96 atoms): 565 s on 8 vCPUs (AMD EPYC).", "the phases, bands and saddle relaxed again in r²SCAN, in our DFT code, with steps from PET-MAD (96 atoms): 1,029 s on 4 vCPUs (AMD EPYC).", "r²SCAN single points in our DFT code, with a search for lower electronic states (96 atoms): 235 s on 8 vCPUs (AMD EPYC).", "the phases, bands and saddle relaxed again in PBEsol, in our DFT code, with steps from PET-MAD (96 atoms): 452 s on 4 vCPUs (AMD EPYC).", "PBEsol single points in our DFT code, with a search for lower electronic states (96 atoms): 270 s on 8 vCPUs (AMD EPYC).", "the phases, bands and saddle relaxed again in LDA, in our DFT code, with steps from PET-MAD (96 atoms): 439 s on 4 vCPUs (AMD EPYC).", "LDA single points in our DFT code, with a search for lower electronic states (96 atoms): 311 s on 8 vCPUs (AMD EPYC).", "HSE06 single points in our DFT code, with a search for lower electronic states (96 atoms): 60 s on one H200."]}